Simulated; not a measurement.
{"formula": "Ba3SnNb2O9", "space_group": "P-3m1", "property": "refractive index and optical absorption", "method": {"name": "r²SCAN by independent particles, moved to HSE06's gap, without excitons, local fields, phonons or spin–orbit coupling", "program": "dft", "known_error": "In our tests on 54 crystals with direct gaps over 1.2 eV, it missed the refractive index measured below the gap by 3% on average, while Abbe numbers were about a quarter too high, and absorption near the edge was often only half the measured."}, "notes": ["The onsets share the error of HSE06's gap. In our tests on 25 oxides of early transition metals to which it gave 2 to 4 eV, HSE06 missed the measured gap, mostly an edge of absorption, by 0.4 eV on average, and was usually too wide.", "The remaining notes are on the crystal's structure and ground state.", "The gap in r²SCAN is typically 20 to 30% too narrow, by our tests."], "caution": "Some of these results are doubtful; see the notes after them.", "values": {"refractive_index_at_long_wavelengths": 2.3, "electronic_permittivity": 5.29, "refractive_index_at_589_nm": 2.54, "refractive_index_at_589_nm_by_polarisation": {"across c": 2.53, "along c": 2.56}, "birefringence_at_long_wavelengths": 0.058, "birefringence_at_589_nm": 0.021, "abbe_number": null, "onset_of_direct_absorption_at_1_per_μm_eV": 2.17, "onset_above_band_gap_eV": 0.11, "onset_of_direct_absorption_at_10_per_μm_eV": 2.67, "direct_absorption_at_589_nm_per_μm": 0.65, "efficiency_of_an_ideal_solar_cell_0.5_μm_thick_by_direct_absorption_percent": 18.1}, "structure": {"cell": {"a": 5.915, "c": 7.655}, "sites": [["Ba", "1a", 0, 0, 0], ["Ba", "2d", "1/3", "2/3", 0.3035], ["Sn", "1b", 0, 0, 0.5], ["Nb", "2d", "1/3", "2/3", 0.8342], ["O", "3e", 0.5, 0, 0], ["O", "6i", 0.1746, 0.8254, 0.7045]], "relaxed_in": "r²SCAN", "starting_structure": "a calculated one from the Alexandria database"}, "ground_state": {"method": "r²SCAN", "program": "dft", "energy_above_hull_meV_per_atom": 123, "magnetic_order": "none"}, "notes_on_the_results": {"notes": ["Every transition is moved up by 0.70 eV, which makes the least direct gap 2.06 eV, as in HSE06. That is also its band gap.", "The transition across r²SCAN's least direct gap, at A, is weak: its Kane energy 2|p|²/m is 0.43 eV, as a mean over polarisations (0.00 across c and 1.3 along c). The first transition at that point whose mean Kane energy is 1 eV or more lies 1.44 eV higher.", "Some polarisation reaches 1 per μm at 2.07 eV, and at 2.48 eV all of them do, a spread of 0.40 eV. By axis, it is first reached at 2.48 eV across c and 2.07 eV along c.", "Up to 9 eV, the mean ε₂, smoothed by 0.1 eV, has peaks of 3.3 at 2.9 eV, 8.4 at 5.7 eV and 4.6 at 8.2 eV.", "Light of 589 nm lies above the direct gap, so the index there is the real part of a complex one, which we haven't tested and which can change fast with the wavelength. The mean index rises by 0.3500 from 656 to 486 nm, for an Abbe number of 4.4, which doesn't count, since the crystal absorbs at or near those wavelengths.", "Sunlight (AM1.5G) offers 13.3 mA/cm² above the band gap of 2.06 eV, of which a film 500 nm thick on a mirror, with no reflection at its front, absorbs 11.2. With only the radiative loss of a perfect absorber with that gap, a film's efficiency would be 18.1%."]}, "run_times": {"this_property": ["HSE06 single point with band energies (15 atoms, 100 k-points, bands at 3 k-points): 38 s on 16 vCPUs (AMD EPYC).", "r²SCAN single point with independent-particle optics (15 atoms, 100 k-points, 136 bands, k·p interpolation between the k-points): 48 s on 4 vCPUs (AMD EPYC).", "r²SCAN single point with independent-particle optics (15 atoms, 100 k-points, 1 k-point for the optics, 46 empty bands): 16 s on 4 vCPUs (AMD EPYC).", "Together these used 14 vCPU-minutes."]}}